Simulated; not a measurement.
{"formula": "Ba2Ag", "space_group": "C2/m", "property": "phonon-limited electrical resistivity", "method": {"name": "An attempt at harmonic phonons and their coupling to the electrons by linear response in r²SCAN, without spin–orbit coupling, and then at the Boltzmann equation, whose result our own script scales to the converged plasma energy", "program": "dft", "known_error": "In our tests it gave 0.35 to 1.6 times the measured resistivities of 37 compounds, and typically 0.85 times."}, "notes": ["The DFT code relaxed the crystal again in r²SCAN, where its volume is 0.3% larger and its cell's proportions change by 5%. Linear response gave its harmonic phonons and their coupling to the electrons, on a mesh that stands for a supercell 12 Å wide. The electrons' smearing of 0.4 eV, with which the phonons were calculated, can hide a weak charge-density wave. For the sums over the Fermi surface, the phonons and their coupling were interpolated onto a much denser mesh."], "caution": "Some of these results are doubtful; see the notes after them.", "structure": {"cell": {"a": 15.395, "b": 4.535, "c": 10.179, "beta": 128.55}, "sites": [["Ba", "4i", 0.0872, 0, 0.3988], ["Ba", "4i", 0.3314, 0, 0.9252], ["Ag", "4i", 0.39, 0, 0.3251]], "relaxed_in": "r²SCAN", "starting_structure": "a calculated one from the Alexandria database"}, "values": {"resistivity_300K_microohm_cm": null}, "ground_state": {"method": "r²SCAN", "program": "dft", "energy_above_hull_meV_per_atom": 3, "magnetic_order": "ferromagnetic", "kind_of_order_is_decided_in_this_method": false}, "notes_on_the_results": {"notes": ["No value is given. The ground state has moments, which a run in PBEsol didn't keep, and this calculation is of the crystal without them.", "The run's numbers follow all the same. They may be far off.", "By the Boltzmann equation, phonons give a perfect crystal 95.8 μΩ cm at 300 K, as the inverse of its mean conductivity. Its principal values are 70.8 at 28° to a, 100 along b and 138 at 9° to c.", "Carriers, in r²SCAN: a plasma energy of 2.54 eV, 1.26 states per eV per atom at the Fermi level, and a root mean square speed of 0.30 × 10⁶ m/s. The plasma energy is a root mean square over directions. Its principal values are 2.12 at 10° to c, 2.51 along b and 2.94 at 28° to a. The density of states is averaged over much less than 0.1 eV, and a mean over that range differs from it.", "Scattering: λ = 0.55, and λ_tr = 0.55 with each collision counted by how much it turns the current. Half of λ_tr comes from phonons under 5.3 meV. The lifetime, by Drude's formula, is 7.89 fs.", "In μΩ cm, the resistivity is 1207 λ_tr over the square of the plasma energy in eV, times 1.00 for how fully 300 K excites the phonons, and times 0.95 for the rest: the current favours the states that scatter least, and the bands change within kT of the Fermi level. With only the temperature and the phonons' excitation changed, as in Ziman's formula, it rises by 0.337% per K at 300 K, and falls to 23.0 μΩ cm at 77 K, where that formula errs high. Half of the resistivity at 77 K comes from phonons under 5.2 meV.", "The mean free path, weighted by the current, is 3.03 nm. A square wire 8 nm wide along a, the best of three directions at right angles, would have 111 μΩ cm, if its walls scatter every electron diffusely. Wires in other directions may differ: in our two tests on cubic metals, they gave up to 7% more in NiAl, and about twice as much in ReO₃.", "By Drude's formula, the resistivity is scaled from the plasma energy on the Fermi surface's mesh to the converged one. The mean free path isn't scaled, and its change with the mesh isn't given. With an eighth of the points on the mesh for the Fermi surface, the resistivity comes out within 1%, and the wire's differs by under 1%. The full mesh's density of states is within 3% of the converged one. The phonons' own mesh wasn't refined. The phonons were calculated directly at none of the wavevectors that would double the primitive cell, so an instability there could be missed.", "The remaining notes are on the crystal's structure and ground state.", "The magnetic order is undecided, since no order with opposed spins was tried. DFT often gives a metal weak moments that the real one lacks, so this one's may not be real."]}, "run_times": {"this_property": ["r²SCAN single point (6 atoms, 40 k-points): 9 s on 4 vCPUs (Intel Xeon).", "r²SCAN relaxation, 2 runs (6 atoms): 10 s (135 k-points, 5 steps) and 28 s (375 k-points, 4 steps) on 16 vCPUs (Intel Xeon).", "r²SCAN DFPT electron–phonon coupling with its ground state, Boltzmann resistivity and Eliashberg equations (6 atoms, 243 k-points, 9-point q-mesh, 4,608-point fine k- and q-mesh): 23 min on 60 vCPUs (Intel Xeon).", "Together these used 24 vCPU-hours."]}}